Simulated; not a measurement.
{"material": "amorphous SiO₂/largely crystalline HfO₂ with an oxide layer of 75% Yb and 25% In", "family": "dipole layers between amorphous silica and largely crystalline hafnia", "design": {"dopant": "Yb", "codopant": "In", "share": 25}, "added_cations_1e14_per_cm2": {"In": 1.81, "Yb": 5.44}, "method": "Learned potentials made this structure. NEP89 quenched the two films, and PET-MAD relaxed them, and then, with every mass set to 25 u, melted the middle of the stack at 5000 K, held it at 3200 K for 4.5 ps, cooled it to 1400 K in 9 ps and then to 100 K, and relaxed it. r²SCAN in VASP at 420 eV (PAW, Γ point, dipole correction) then relaxed it for up to 12 steps, towards 0.12 eV/Å. Atoms tagged 0 stayed where the potentials put them, and those tagged 2 moved as one body. A threshold shift is the vacuum step of a blank, which is the same stack with a layer of HfO₂, less this stack's. The learned potential is poor for open 4f shells, so it melted Lu in place of Yb, and only the DFT relaxation tells the two apart. There Yb is trivalent, with its 4f electrons held in the core, so their levels are left out of the gap. Our DFT code has no PAW file of Eu, Gd or Yb with 4f in the core, so VASP calculated these cells. The undoped ones are our DFT code's.", "check_against_measurements": "This method missed its check: for six elements, differences between mean shifts were 0.32 V off, where 0.25 was allowed and predicting no change gives 0.44. That supports a large change's direction, and not its size. The other quantities are unchecked. No measured shift was compared for In. No measured shift was compared for Yb.", "limits": "There is no silicon channel, gate metal or fixed charge, and the layer was put at the interface by hand. The potentials have no explicit long-range electrostatics. PET-MAD's energies favour large dipoles more than r²SCAN's do, so it probably exaggerates differences between layers. The slab's free faces can set its gap. The melt's height is fixed by an assumed volume for each oxide, which the added thickness mostly repeats.", "note": "This is one small glass. Its step scatters from glass to glass by 0.6 to 1.2 V, depending on the layer, so only the mean of many is a prediction. A state's shares are of its weight inside VASP's PAW spheres, and another division would give other shares.", "zero_of_the_shifts": "The blank only adds HfO₂ to HfO₂, which should shift nothing, yet its vacuum step lies 0.26 ± 0.05 V from that of the stack with no layer, for an unknown cause. So the zero of these shifts is unsure by about that much, and those from the blank were mostly more negative than the measured ones. This layer's mean shift is negative from the blank and positive from the stack with no layer, so the calculation doesn't show which way it moves a threshold.", "threshold_shift_of_all_cells_V": {"mean": -0.165, "standard_error": 0.072, "cells": 125, "mean_from_the_stack_with_no_layer": 0.103}, "r2SCAN": {"vacuum_step_hafnia_less_silica_eV": -0.854, "slab_gap_eV": 3.753, "highest_filled_state_shares": {"Si": 0.0, "O": 0.95, "Hf": 0.05, "In": 0.0, "Yb": 0.0}, "lowest_empty_state_shares": {"Si": 0.0, "O": 0.39, "Hf": 0.23, "In": 0.32, "Yb": 0.05}, "threshold_shift_V": -0.519, "largest_force_left_eV_per_angstrom": 0.084, "dopants": {"In": {"effective_coordination_number": 4.37, "oxygen_bond_angstrom": 2.105, "share_of_its_oxygens_on_Si": 0.44, "share_of_its_oxygens_on_Hf": 0.44}, "Yb": {"effective_coordination_number": 6.1, "oxygen_bond_angstrom": 2.265, "share_of_its_oxygens_on_Si": 0.68, "share_of_its_oxygens_on_Hf": 0.54}}, "Si_O_Si_bridges": 37, "oxygens_on_one_Si": 22, "O_O_bonds": 0}, "structure_from_the_learned_potentials": {"cell_angstrom": [10.5, 10.5, 29.0], "elements": "Si Si Si O Si O Si O O O O Si Si Si Si O O Si O Si Si O O Si O Si O O Si O O Si O Si O Si Si O Si Si Si O O O O O O O O Si O O O O Si O O O O O O O O O O O O O O O O O O Hf Hf O O O O O O O O O Hf O O O O O O O O Hf O O O Hf O Hf O O Hf O Hf Hf Hf O O O Hf O O Hf Hf O O Hf O O Hf Hf O O O Hf Hf O O Hf Hf O Hf O O O O Hf Hf O O Hf O O In O O O Yb Yb O O Yb O Yb O O In O Yb O O O Yb", "tags": "10111100011101110101110110100110100001000111000001010100100100000101011121111211211122212221211122121122112222222211222211212111121121211212122111111111111111111111", "positions_angstrom": [[2.88, 0.831, 14.08], [4.583, 10.281, 6.19], [4.538, 6.06, 10.686], [1.174, 0.845, 11.283], [9.85, 4.32, 16.331], [8.462, 4.037, 10.121], [7.96, 3.932, 8.575], [3.571, 0.845, 5.432], [2.392, 4.998, 7.694], [3.655, 4.148, 14.188], [5.662, 6.813, 9.755], [8.756, 6.903, 12.35], [2.43, 1.911, 5.949], [10.073, 9.785, 16.394], [4.877, 2.931, 10.574], [6.078, 2.208, 11.33], [4.439, 0.126, 7.793], [2.764, 1.13, 11.293], [9.932, 1.533, 7.448], [9.379, 4.255, 11.455], [0.362, 9.929, 11.42], [3.354, 2.654, 11.207], [4.771, 2.489, 8.97], [6.634, 7.314, 14.437], [5.021, 4.535, 10.663], [3.667, 1.329, 8.594], [3.075, 6.283, 9.877], [2.744, 3.464, 5.52], [8.448, 7.494, 6.746], [10.146, 7.065, 13.097], [7.608, 8.454, 19.336], [3.612, 7.319, 6.477], [4.07, 1.333, 15.072], [7.721, 10.218, 6.008], [0.664, 5.128, 5.828], [2.115, 6.365, 8.525], [6.062, 6.389, 8.215], [0.368, 4.838, 11.446], [2.249, 4.91, 6.069], [8.604, 1.15, 8.302], [9.87, 1.815, 5.844], [3.214, 0.485, 9.884], [0.038, 9.209, 9.974], [8.977, 7.249, 10.729], [9.361, 3.34, 5.507], [0.924, 1.578, 5.379], [7.606, 2.42, 8.117], [9.434, 7.773, 8.024], [8.337, 8.736, 5.706], [9.97, 7.774, 9.525], [4.711, 6.505, 7.355], [3.447, 0.474, 12.599], [7.852, 10.403, 7.621], [9.564, 10.381, 12.285], [9.651, 4.77, 6.25], [9.295, 4.494, 7.823], [0.749, 6.708, 9.4], [6.132, 10.405, 5.663], [3.072, 6.178, 5.42], [7.547, 7.688, 13.14], [4.128, 8.732, 5.89], [7.008, 7.414, 7.44], [8.808, 6.131, 5.916], [6.715, 4.896, 8.205], [2.352, 7.602, 7.486], [1.308, 8.795, 12.176], [8.712, 0.802, 5.265], [2.369, 9.926, 14.743], [2.51, 1.845, 7.576], [8.798, 0.917, 9.86], [4.087, 6.528, 12.161], [9.305, 2.902, 12.323], [8.665, 1.646, 23.662], [4.105, 6.943, 19.358], [9.32, 10.322, 19.528], [3.047, 0.54, 17.751], [9.901, 3.397, 17.686], [8.634, 3.397, 21.707], [9.92, 3.342, 14.98], [10.112, 6.795, 18.092], [0.98, 8.632, 23.735], [4.423, 8.807, 20.103], [7.336, 7.456, 15.945], [5.593, 7.115, 17.956], [4.789, 5.134, 22.192], [8.668, 8.639, 23.671], [8.632, 10.386, 21.715], [2.621, 5.713, 18.663], [5.909, 3.388, 21.895], [3.419, 1.639, 23.674], [8.637, 6.896, 21.706], [4.62, 3.092, 17.936], [0.664, 6.891, 21.906], [8.766, 3.379, 19.447], [4.72, 5.148, 20.098], [1.751, 2.881, 19.21], [3.42, 8.63, 23.662], [7.378, 6.888, 23.288], [0.049, 0.85, 16.389], [10.044, 5.143, 22.193], [7.57, 1.703, 19.021], [9.766, 5.04, 20.14], [7.373, 3.392, 23.288], [3.385, 6.868, 21.714], [8.881, 6.786, 19.568], [2.842, 10.13, 19.542], [10.045, 8.638, 22.205], [3.379, 10.391, 21.717], [3.38, 3.379, 21.708], [3.418, 5.126, 23.668], [10.045, 1.64, 22.2], [0.978, 1.64, 23.73], [0.975, 5.14, 23.726], [7.376, 10.39, 23.296], [6.91, 8.65, 17.548], [6.371, 3.476, 15.914], [0.657, 3.39, 21.909], [2.129, 10.386, 23.305], [6.229, 8.636, 23.719], [0.658, 10.387, 21.922], [1.367, 1.812, 17.629], [3.965, 6.193, 14.426], [6.224, 5.139, 23.717], [4.278, 1.541, 20.022], [8.665, 5.147, 23.658], [4.315, 3.229, 15.865], [6.557, 5.364, 16.786], [5.597, 10.091, 17.32], [7.605, 5.11, 18.607], [2.128, 6.882, 23.298], [1.451, 6.813, 17.402], [0.711, 8.654, 16.594], [4.788, 1.64, 22.198], [10.0, 8.559, 20.144], [6.226, 1.645, 23.721], [0.877, 0.039, 19.024], [2.786, 8.359, 18.316], [4.796, 8.634, 22.195], [3.507, 3.568, 19.568], [5.904, 10.389, 21.911], [9.822, 1.723, 20.09], [2.129, 3.386, 23.296], [5.91, 6.884, 21.897], [1.596, 1.836, 13.894], [7.938, 1.345, 11.664], [2.238, 3.045, 16.314], [6.283, 5.716, 14.39], [5.164, 8.008, 14.631], [0.993, 8.213, 14.345], [1.581, 6.568, 11.712], [8.839, 9.745, 17.493], [2.751, 7.358, 15.746], [3.644, 9.318, 16.339], [8.39, 5.277, 12.392], [7.772, 3.732, 14.172], [4.544, 5.326, 16.266], [2.005, 6.117, 13.72], [5.67, 1.356, 18.456], [9.714, 9.572, 14.836], [1.516, 3.984, 14.374], [8.446, 5.033, 15.972], [7.808, 1.624, 13.829], [0.664, 5.292, 16.125], [9.881, 1.162, 14.076]]}, "structure_after_r2SCAN": {"cell_angstrom": [10.5, 10.5, 29.0], "elements": "Si Si Si O Si O Si O O O O Si Si Si Si O O Si O Si Si O O Si O Si O O Si O O Si O Si O Si Si O Si Si Si O O O O O O O O Si O O O O Si O O O O O O O O O O O O O O O O O O Hf Hf O O O O O O O O O Hf O O O O O O O O Hf O O O Hf O Hf O O Hf O Hf Hf Hf O O O Hf O O Hf Hf O O Hf O O Hf Hf O O O Hf Hf O O Hf Hf O Hf O O O O Hf Hf O O Hf O O In O O O Yb Yb O O Yb O Yb O O In O Yb O O O Yb", "tags": "10111100011101110101110110100110100001000111000001010100100100000101011121111211211122212221211122121122112222222211222211212111121121211212122111111111111111111111", "positions_angstrom": [[2.871, 0.698, 14.01], [4.583, 10.281, 6.19], [4.54, 6.057, 10.676], [1.175, 0.786, 11.233], [9.844, 4.196, 16.204], [8.478, 4.019, 10.105], [7.96, 3.932, 8.575], [3.571, 0.845, 5.432], [2.392, 4.998, 7.694], [3.623, 4.046, 14.068], [5.662, 6.812, 9.753], [8.741, 6.83, 12.3], [2.43, 1.911, 5.949], [10.043, 9.626, 16.306], [4.868, 2.917, 10.58], [6.085, 2.23, 11.352], [4.439, 0.126, 7.793], [2.763, 1.072, 11.267], [9.932, 1.533, 7.448], [9.391, 4.169, 11.439], [0.37, 9.869, 11.386], [3.349, 2.601, 11.207], [4.771, 2.489, 8.97], [6.609, 7.203, 14.359], [4.986, 4.523, 10.65], [3.667, 1.329, 8.594], [3.073, 6.28, 9.872], [2.744, 3.464, 5.52], [8.448, 7.494, 6.746], [10.141, 6.996, 13.021], [7.545, 8.208, 19.19], [3.612, 7.319, 6.477], [4.066, 1.218, 14.979], [7.721, 10.218, 6.008], [0.664, 5.128, 5.828], [2.115, 6.365, 8.525], [6.062, 6.389, 8.215], [0.391, 4.734, 11.464], [2.249, 4.91, 6.069], [8.604, 1.15, 8.302], [9.87, 1.815, 5.844], [3.225, 0.452, 9.858], [0.042, 9.171, 9.936], [8.958, 7.191, 10.686], [9.361, 3.34, 5.507], [0.924, 1.578, 5.379], [7.606, 2.42, 8.117], [9.434, 7.773, 8.024], [8.337, 8.736, 5.706], [9.965, 7.739, 9.514], [4.711, 6.505, 7.355], [3.461, 0.357, 12.53], [7.852, 10.403, 7.621], [9.565, 10.299, 12.239], [9.651, 4.77, 6.25], [9.295, 4.494, 7.823], [0.739, 6.663, 9.389], [6.132, 10.405, 5.663], [3.072, 6.178, 5.42], [7.51, 7.598, 13.058], [4.128, 8.732, 5.89], [7.008, 7.414, 7.44], [8.808, 6.131, 5.916], [6.715, 4.896, 8.205], [2.352, 7.602, 7.486], [1.304, 8.722, 12.128], [8.712, 0.802, 5.265], [2.366, 9.794, 14.675], [2.51, 1.845, 7.576], [8.798, 0.892, 9.854], [4.101, 6.517, 12.152], [9.273, 2.813, 12.288], [8.637, 1.485, 23.477], [4.088, 6.777, 19.21], [9.324, 10.193, 19.38], [3.027, 0.372, 17.607], [9.906, 3.261, 17.546], [8.607, 3.236, 21.523], [9.92, 3.207, 14.866], [10.112, 6.602, 17.956], [0.953, 8.471, 23.55], [4.416, 8.641, 19.937], [7.355, 7.304, 15.839], [5.559, 6.95, 17.792], [4.762, 4.973, 22.007], [8.641, 8.477, 23.486], [8.604, 10.224, 21.531], [2.605, 5.544, 18.528], [5.882, 3.227, 21.71], [3.392, 1.478, 23.489], [8.61, 6.735, 21.521], [4.598, 2.947, 17.786], [0.637, 6.73, 21.721], [8.76, 3.219, 19.284], [4.711, 4.992, 19.929], [1.754, 2.708, 19.051], [3.393, 8.468, 23.477], [7.351, 6.726, 23.103], [0.01, 0.699, 16.306], [10.017, 4.981, 22.008], [7.578, 1.532, 18.861], [9.733, 4.873, 19.977], [7.346, 3.231, 23.103], [3.358, 6.707, 21.529], [8.867, 6.624, 19.412], [2.819, 9.963, 19.386], [10.017, 8.476, 22.02], [3.352, 10.23, 21.532], [3.353, 3.218, 21.523], [3.391, 4.964, 23.483], [10.018, 1.479, 22.015], [0.951, 1.479, 23.545], [0.948, 4.979, 23.541], [7.349, 10.228, 23.111], [6.881, 8.48, 17.423], [6.326, 3.348, 15.767], [0.63, 3.229, 21.724], [2.102, 10.225, 23.12], [6.202, 8.474, 23.535], [0.631, 10.226, 21.737], [1.377, 1.663, 17.476], [3.943, 6.072, 14.34], [6.196, 4.978, 23.532], [4.277, 1.396, 19.86], [8.638, 4.985, 23.474], [4.272, 3.118, 15.734], [6.535, 5.214, 16.667], [5.581, 9.916, 17.205], [7.573, 4.927, 18.452], [2.101, 6.721, 23.114], [1.444, 6.658, 17.287], [0.678, 8.491, 16.506], [4.761, 1.478, 22.013], [9.954, 8.408, 19.974], [6.199, 1.484, 23.536], [0.871, -0.117, 18.892], [2.757, 8.191, 18.197], [4.769, 8.472, 22.01], [3.485, 3.429, 19.407], [5.877, 10.228, 21.726], [9.825, 1.581, 19.926], [2.101, 3.225, 23.112], [5.883, 6.723, 21.712], [1.585, 1.696, 13.805], [7.906, 1.241, 11.648], [2.216, 2.91, 16.172], [6.243, 5.607, 14.28], [5.146, 7.903, 14.603], [0.988, 8.087, 14.29], [1.568, 6.511, 11.66], [8.804, 9.574, 17.389], [2.729, 7.222, 15.65], [3.662, 9.139, 16.231], [8.404, 5.2, 12.364], [7.736, 3.606, 14.072], [4.516, 5.184, 16.153], [1.99, 6.008, 13.628], [5.667, 1.214, 18.277], [9.713, 9.431, 14.74], [1.481, 3.877, 14.204], [8.418, 4.878, 15.85], [7.793, 1.496, 13.794], [0.656, 5.169, 15.974], [9.862, 1.044, 14.044]]}, "run_times": ["melt and quench of 2 cells with the learned potential PET-MAD, 64 runs (164 atoms): 4,088 to 6,541 s each on 4 vCPUs (AMD EPYC).", "r²SCAN relaxation in VASP, 127 runs (164 atoms): 902 to 9,894 s each on 16 vCPUs (AMD EPYC, Intel Xeon).", "HSE06 single point in VASP, 4 runs (164 atoms): 1,234 to 2,274 s each on 16 vCPUs (AMD EPYC).", "r²SCAN relaxation in VASP, with no result as it passed its time limit: 24,004 s on 16 vCPUs (AMD EPYC)."]}